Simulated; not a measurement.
{"material": "Ag(001) on LiGaO₂(010) (β-NaFeO₂ structure)", "family": "metal films on oxides and halides", "design": {"metal": "Ag(001)", "substrate": "LiGaO2(010)"}, "interface": "Ag(001) on LiGaO₂(010) (β-NaFeO₂ structure)", "metal_structure": "fcc", "model": "A clean film on a clean face, at 0 K. It is strained to a common cell with at least six of its atoms to a layer, and never to a smaller one or a multiple of that, even where the two lattices match, so it usually meets the face at many different sites. The work of adhesion is the work to part them, or twice the metal's surface energy if that is less. The contact angle follows from it by the Young–Dupré equation.", "method": "r²SCAN+rVV10 with PAW at 450 eV, in the DFT code. The learned potential PET-MAD searched for the face's reconstruction and the film's placing, and DFT relaxed the lowest that it found, with the ceramic's lower half held and the film's outer layers rigid. There is no dipole correction. Each material's crystal and surface energy, and an insulator's band edges, were calculated once beforehand, and aren't among this design's timed runs.", "check_against_measurements": {"summary": "The work of adhesion was compared with published wetting, mostly read at second hand (Harding 1970, Ogino 1973, Li 1992, Gladkikh 2015, and others). Nearly all is of liquid drops, whose works were divided by 0.78, the median ratio of the liquids' measured tensions to the calculated surface energies. On 46 pairs, changes were 0.73 J/m² off, against 0.84 for predicting none, but changes of substrate alone were no better than predicting none, and Fe, Co and Ni on silica came out about 1 J/m² too low. So the least change is supported only for a change of metal. A single contact angle, fitted to all pairs, does better, at 0.60. Pairs that reacted in the laboratory were left out, though some are allowed here, such as Ti on MgO. The angle was not scored, and the height and the barrier are unchecked. Three pairs that were found later, on Y₂O₃ and BaTiO₃, were missed by 0.4 to 0.6 J/m², and leave those figures nearly as they are. Only 16 of the listed crystals were compared, so the rest are unchecked, as are films of Sb, Bi and compounds.", "properties": {"work of adhesion": {"bar": "missed, with an error in a change of 0.73 J/m² where at most 0.45 was allowed, and 73% of signs right where 80% were needed", "least_change_taken_as_resolved": "0.8 J/m²"}}, "failed": {"a work of adhesion's change between two substrates": "an error in a change of 0.68 J/m², against a bar of 0.45 and 0.60 for predicting no change"}}, "work_of_adhesion_J_per_m2": 0.91, "work_to_part_J_per_m2": 0.91, "work_to_part_before_sides_relax_J_per_m2": 1.36, "work_to_part_by_PET_MAD_J_per_m2": 0.65, "given_back_as_sides_relax_J_per_m2": {"film": 0.09, "ceramic": 0.36}, "contact_angle_degrees": 107, "metal_surface_energy_J_per_m2": 1.29, "ceramic_surface_energy_mean_of_both_faces_J_per_m2": 1.57, "first_layer_above_highest_ceramic_atom_angstrom": 2.03, "first_layer_to_nearest_ceramic_atom": {"Ag–O": {"least_angstrom": 2.26, "mean_angstrom": 2.7, "film_atoms": 10, "film_atoms_near_the_least": 6, "near_means_within_angstrom": 0.35}, "Ag–Ga": {"least_angstrom": 2.59, "mean_angstrom": 3.02, "film_atoms": 10, "film_atoms_near_the_least": 5, "near_means_within_angstrom": 0.35}, "Ag–Li": {"least_angstrom": 2.64, "mean_angstrom": 3.32, "film_atoms": 10, "film_atoms_near_the_least": 4, "near_means_within_angstrom": 0.35}}, "in_the_top_angstrom_of_a_cell_of_the_bare_face": "2 O, 1 Li and 1 Ga", "area_angstrom2": 80.4, "film_principal_strains": [0.0382, -0.0677], "angle_as_laid_between_film_shortest_in_plane_bond_and_face_shortest_repeat_degrees": 0.0, "k_mesh": [5, 2, 1], "electron_barrier_with_HSE06_edges_eV": 1.82, "ceramic_HSE06_gap_on_its_mesh_eV": 5.12, "barrier_range_over_the_middle_atoms_eV": 0.16, "barrier_definition": "The bulk's HSE06 conduction edge, lined up on the electrostatic potential at the slab's middle atoms, less the slab's r²SCAN+rVV10 Fermi level. The range is the span of those atoms' line-ups. That span is between single sites of a thin, relaxed slab, and isn't the mean's error. In 173 test designs the innermost atoms alone moved the mean by at most about 0.25 eV.", "bulk_HSE06_and_r2SCAN_edges_seconds_on_16_CPUs": 58, "crystals": ["LiGaO₂ is indexed in Pna21, with a = 5.373 Å, b = 6.331 Å, c = 4.986 Å, as DFT relaxed it. It started from the Crystallography Open Database's entry 1526802, which PET-MAD relaxed first."], "structure_relaxed_by_PET_MAD": {"cell_angstrom": [[0.0, 5.373, 0.0], [-14.959, 0.0, 0.0], [0.0, 0.0, 31.052]], "elements": ["O", "O", "O", "Ga", "Ga", "Ga", "Li", "Li", "Li", "O", "O", "O", "O", "O", "O", "Li", "Li", "Li", "Ga", "Ga", "Ga", "O", "O", "O", "O", "O", "O", "Ga", "Ga", "Ga", "Li", "Li", "Li", "O", "O", "O", "O", "O", "O", "Li", "Li", "Li", "Ga", "Ga", "Ga", "O", "O", "O", "O", "O", "O", "Ga", "Ga", "Ga", "Li", "Li", "Li", "O", "O", "O", "O", "O", "O", "Li", "Li", "Li", "Ga", "Ga", "Ga", "O", "O", "O", "O", "O", "O", "Ga", "Ga", "Ga", "Li", "Li", "Li", "O", "O", "O", "O", "O", "O", "Li", "Li", "Li", "Ga", "Ga", "Ga", "O", "O", "O", "Ag", "Ag", "Ag", "Ag", "Ag", "Ag", "Ag", "Ag", "Ag", "Ag", "Ag", "Ag", "Ag", "Ag", "Ag", "Ag", "Ag", "Ag", "Ag", "Ag", "Ag", "Ag", "Ag", "Ag", "Ag", "Ag", "Ag", "Ag", "Ag", "Ag", "Ag", "Ag", "Ag", "Ag", "Ag", "Ag", "Ag", "Ag", "Ag", "Ag"], "positions_angstrom": [[-9.324, 4.988, 5.5], [-4.338, 4.988, 5.5], [-14.31, 4.988, 5.5], [-10.028, 3.453, 5.855], [-5.042, 3.453, 5.855], [-0.056, 3.453, 5.855], [-7.501, 4.929, 5.558], [-2.515, 4.929, 5.558], [-12.487, 4.929, 5.558], [-6.789, 3.11, 5.654], [-1.803, 3.11, 5.654], [-11.775, 3.11, 5.654], [-9.296, 2.325, 7.083], [-4.309, 2.325, 7.083], [-14.282, 2.325, 7.083], [-9.912, 0.525, 7.061], [-4.926, 0.525, 7.061], [-14.899, 0.525, 7.061], [-7.447, 2.236, 7.132], [-2.461, 2.236, 7.132], [-12.434, 2.236, 7.132], [-6.891, 0.49, 7.204], [-1.905, 0.49, 7.204], [-11.877, 0.49, 7.204], [-6.894, 3.174, 8.642], [-1.908, 3.174, 8.642], [-11.88, 3.174, 8.642], [-7.452, 4.931, 8.702], [-2.466, 4.931, 8.702], [-12.438, 4.931, 8.702], [-9.921, 3.132, 8.771], [-4.935, 3.132, 8.771], [-14.908, 3.132, 8.771], [-9.304, 5.002, 8.779], [-4.318, 5.002, 8.779], [-14.29, 5.002, 8.779], [-6.808, 0.38, 10.229], [-1.822, 0.38, 10.229], [-11.794, 0.38, 10.229], [-7.429, 2.248, 10.294], [-2.443, 2.248, 10.294], [-12.416, 2.248, 10.294], [-9.943, 0.447, 10.305], [-4.957, 0.447, 10.305], [-14.93, 0.447, 10.305], [-9.393, 2.203, 10.372], [-4.407, 2.203, 10.372], [-14.379, 2.203, 10.372], [-9.397, 4.898, 11.824], [-4.418, 4.897, 11.828], [-14.386, 4.893, 11.821], [-9.934, 3.135, 11.881], [-4.954, 3.132, 11.884], [-14.929, 3.133, 11.877], [-7.429, 4.94, 11.883], [-2.45, 4.93, 11.876], [-12.415, 4.934, 11.873], [-6.806, 3.071, 11.961], [-1.824, 3.065, 11.954], [-11.788, 3.072, 11.952], [-9.3, 2.326, 13.423], [-4.329, 2.318, 13.431], [-14.292, 2.309, 13.408], [-9.918, 0.446, 13.478], [-4.947, 0.438, 13.491], [-14.92, 0.44, 13.469], [-7.45, 2.25, 13.474], [-2.479, 2.231, 13.455], [-12.441, 2.238, 13.452], [-6.918, 0.486, 13.57], [-1.933, 0.473, 13.558], [-11.888, 0.482, 13.547], [-6.885, 3.183, 14.988], [-1.929, 3.158, 14.968], [-11.881, 3.169, 14.965], [-7.455, 4.928, 15.074], [-2.462, 4.91, 15.064], [-12.439, 4.914, 15.038], [-9.93, 3.144, 15.131], [-4.926, 3.14, 15.186], [-14.936, 3.126, 15.101], [-9.305, 4.993, 15.215], [-4.308, 5.004, 15.231], [-14.285, 4.968, 15.171], [-6.78, 0.431, 16.561], [-1.785, 0.384, 16.559], [-11.83, 0.421, 16.554], [-7.51, 2.195, 16.461], [-2.473, 2.172, 16.466], [-12.548, 2.204, 16.432], [-9.987, 0.557, 16.653], [-4.932, 0.531, 16.725], [0.061, 0.503, 16.654], [-9.345, 2.236, 16.732], [-4.339, 2.243, 16.895], [-14.381, 2.232, 16.703], [-25.031, 5.17, 19.134], [-22.152, 5.329, 18.9], [-19.119, 5.151, 19.095], [-16.178, 5.299, 18.98], [-28.144, 5.279, 18.822], [-23.888, 7.95, 18.954], [-20.839, 8.091, 18.951], [-17.989, 7.884, 19.081], [-14.86, 8.132, 18.86], [-26.869, 8.002, 19.14], [-26.526, 6.2, 21.252], [-23.451, 6.313, 21.256], [-20.548, 6.281, 21.211], [-17.471, 6.227, 21.295], [-14.534, 6.349, 21.147], [-25.498, 3.516, 21.337], [-22.497, 3.617, 21.164], [-19.575, 3.565, 21.351], [-16.474, 3.532, 21.183], [-13.56, 3.667, 21.236], [-24.471, 4.912, 23.514], [-21.479, 4.912, 23.514], [-18.487, 4.912, 23.514], [-15.495, 4.912, 23.514], [-27.462, 4.912, 23.514], [-24.471, 7.598, 23.514], [-21.479, 7.598, 23.514], [-18.487, 7.598, 23.514], [-15.495, 7.598, 23.514], [-27.462, 7.598, 23.514], [-25.967, 6.255, 25.552], [-22.975, 6.255, 25.552], [-19.983, 6.255, 25.552], [-16.991, 6.255, 25.552], [-14.0, 6.255, 25.552], [-25.967, 3.568, 25.552], [-22.975, 3.568, 25.552], [-19.983, 3.568, 25.552], [-16.991, 3.568, 25.552], [-14.0, 3.568, 25.552]]}, "structure_relaxed_by_DFT": {"cell_angstrom": [[0.0, 5.373, 0.0], [-14.959, 0.0, 0.0], [0.0, 0.0, 31.052]], "elements": ["O", "O", "O", "Ga", "Ga", "Ga", "Li", "Li", "Li", "O", "O", "O", "O", "O", "O", "Li", "Li", "Li", "Ga", "Ga", "Ga", "O", "O", "O", "O", "O", "O", "Ga", "Ga", "Ga", "Li", "Li", "Li", "O", "O", "O", "O", "O", "O", "Li", "Li", "Li", "Ga", "Ga", "Ga", "O", "O", "O", "O", "O", "O", "Ga", "Ga", "Ga", "Li", "Li", "Li", "O", "O", "O", "O", "O", "O", "Li", "Li", "Li", "Ga", "Ga", "Ga", "O", "O", "O", "O", "O", "O", "Ga", "Ga", "Ga", "Li", "Li", "Li", "O", "O", "O", "O", "O", "O", "Li", "Li", "Li", "Ga", "Ga", "Ga", "O", "O", "O", "Ag", "Ag", "Ag", "Ag", "Ag", "Ag", "Ag", "Ag", "Ag", "Ag", "Ag", "Ag", "Ag", "Ag", "Ag", "Ag", "Ag", "Ag", "Ag", "Ag", "Ag", "Ag", "Ag", "Ag", "Ag", "Ag", "Ag", "Ag", "Ag", "Ag", "Ag", "Ag", "Ag", "Ag", "Ag", "Ag", "Ag", "Ag", "Ag", "Ag"], "positions_angstrom": [[-9.324, 4.988, 5.5], [-4.338, 4.988, 5.5], [-14.31, 4.988, 5.5], [-10.028, 3.453, 5.855], [-5.042, 3.453, 5.855], [-0.056, 3.453, 5.855], [-7.501, 4.929, 5.558], [-2.515, 4.929, 5.558], [-12.487, 4.929, 5.558], [-6.789, 3.11, 5.654], [-1.803, 3.11, 5.654], [-11.775, 3.11, 5.654], [-9.296, 2.325, 7.083], [-4.309, 2.325, 7.083], [-14.282, 2.325, 7.083], [-9.912, 0.525, 7.061], [-4.926, 0.525, 7.061], [-14.899, 0.525, 7.061], [-7.447, 2.236, 7.132], [-2.461, 2.236, 7.132], [-12.434, 2.236, 7.132], [-6.891, 0.49, 7.204], [-1.905, 0.49, 7.204], [-11.877, 0.49, 7.204], [-6.894, 3.174, 8.642], [-1.908, 3.174, 8.642], [-11.88, 3.174, 8.642], [-7.452, 4.931, 8.702], [-2.466, 4.931, 8.702], [-12.438, 4.931, 8.702], [-9.921, 3.132, 8.771], [-4.935, 3.132, 8.771], [-14.908, 3.132, 8.771], [-9.304, 5.002, 8.779], [-4.318, 5.002, 8.779], [-14.29, 5.002, 8.779], [-6.808, 0.38, 10.229], [-1.822, 0.38, 10.229], [-11.794, 0.38, 10.229], [-7.429, 2.248, 10.294], [-2.443, 2.248, 10.294], [-12.416, 2.248, 10.294], [-9.943, 0.447, 10.305], [-4.957, 0.447, 10.305], [-14.93, 0.447, 10.305], [-9.393, 2.203, 10.372], [-4.407, 2.203, 10.372], [-14.379, 2.203, 10.372], [-9.393, 4.887, 11.809], [-4.415, 4.887, 11.814], [-14.379, 4.883, 11.806], [-9.939, 3.131, 11.878], [-4.96, 3.128, 11.884], [-14.936, 3.131, 11.873], [-7.43, 4.925, 11.875], [-2.455, 4.919, 11.866], [-12.415, 4.916, 11.863], [-6.809, 3.059, 11.942], [-1.828, 3.06, 11.933], [-11.791, 3.059, 11.927], [-9.297, 2.295, 13.392], [-4.326, 2.296, 13.409], [-14.291, 2.28, 13.377], [-9.909, 0.424, 13.473], [-4.947, 0.419, 13.494], [-14.925, 0.42, 13.451], [-7.448, 2.222, 13.453], [-2.478, 2.21, 13.431], [-12.443, 2.206, 13.42], [-6.915, 0.462, 13.53], [-1.931, 0.455, 13.509], [-11.878, 0.457, 13.513], [-6.875, 3.155, 14.952], [-1.912, 3.146, 14.926], [-11.863, 3.141, 14.909], [-7.444, 4.899, 15.04], [-2.463, 4.894, 15.022], [-12.437, 4.877, 14.996], [-9.926, 3.102, 15.088], [-4.926, 3.092, 15.174], [-14.92, 3.094, 15.067], [-9.294, 4.938, 15.162], [-4.304, 4.964, 15.185], [-14.28, 4.929, 15.106], [-6.752, 0.421, 16.495], [-1.776, 0.402, 16.48], [-11.815, 0.355, 16.519], [-7.527, 2.158, 16.405], [-2.489, 2.16, 16.402], [-12.472, 2.157, 16.373], [-9.959, 0.457, 16.641], [-4.895, 0.427, 16.738], [0.072, 0.462, 16.596], [-9.362, 2.162, 16.628], [-4.353, 2.18, 16.852], [-14.311, 2.178, 16.618], [-24.723, 4.878, 19.039], [-21.864, 5.367, 18.836], [-18.773, 4.871, 18.938], [-15.85, 5.398, 18.985], [-27.939, 5.218, 18.646], [-24.095, 7.601, 18.883], [-20.933, 8.116, 18.76], [-18.125, 7.568, 18.955], [-15.018, 8.178, 18.674], [-27.123, 7.936, 19.068], [-26.114, 6.279, 21.047], [-23.103, 6.321, 21.129], [-20.163, 6.347, 20.97], [-17.156, 6.318, 21.177], [-14.11, 6.542, 20.97], [-25.824, 3.598, 21.197], [-22.758, 3.619, 20.929], [-19.859, 3.65, 21.166], [-16.819, 3.614, 20.953], [-13.88, 3.859, 21.023], [-24.469, 4.989, 23.191], [-21.477, 4.989, 23.191], [-18.486, 4.989, 23.191], [-15.494, 4.989, 23.191], [-27.461, 4.989, 23.191], [-24.469, 7.676, 23.191], [-21.477, 7.676, 23.191], [-18.486, 7.676, 23.191], [-15.494, 7.676, 23.191], [-27.461, 7.676, 23.191], [-25.965, 6.332, 25.229], [-22.973, 6.332, 25.229], [-19.981, 6.332, 25.229], [-16.99, 6.332, 25.229], [-13.998, 6.332, 25.229], [-25.965, 3.646, 25.229], [-22.973, 3.646, 25.229], [-19.981, 3.646, 25.229], [-16.99, 3.646, 25.229], [-13.998, 3.646, 25.229]]}, "run_times": ["search of a film's placings with PET-MAD (136 atoms): 116 s on 16 vCPUs (AMD EPYC).", "r²SCAN+rVV10 relaxation of a slab, 5 runs (40 to 136 atoms): 43 to 833 s each on 16 vCPUs (AMD EPYC, Intel Xeon).", "r²SCAN+rVV10 levels of a slab (136 atoms): 116 s on 16 vCPUs (Intel Xeon)."]}